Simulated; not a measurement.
{"formula": "SrHg2Br6", "space_group": "C2/m", "property": "band gap", "method": {"name": "HSE06, without phonons or spin–orbit coupling, but for the values that name the coupling", "program": "dft", "known_error": "In our tests on 150 semiconductors to which it gave 1 to 4 eV, HSE06 missed the measured gap by 0.3 eV on average, and was up to about 1 eV too narrow in ionic ones."}, "notes": ["The change that spin–orbit coupling makes to the gap is from HSE06 made self-consistent with it.", "Coordinates of k are in the reciprocal axes of the conventional cell."], "caution": "The crystal's structure or ground state is in some doubt; see the notes after the results.", "values": {"band_gap_eV": 2.37, "gap_type": "indirect", "valence_top_at": "zone-boundary point k = (0, 0, 0.5)", "conduction_bottom_at": "Γ", "least_direct_gap_eV": 2.51, "least_direct_gap_at": "Γ", "band_gap_with_spin_orbit_eV": 2.34, "least_direct_gap_with_spin_orbit_eV": 2.45}, "structure": {"cell": {"a": 14.525, "b": 4.486, "c": 10.029, "beta": 116.62}, "sites": [["Sr", "2a", 0, 0, 0], ["Hg", "4i", 0.1673, 0, 0.7143], ["Br", "4i", 0.0168, 0, 0.3173], ["Br", "4i", 0.2729, 0, 0.3712], ["Br", "4i", 0.3507, 0, 0.9805]], "relaxed_in": "r²SCAN+rVV10", "starting_structure": "a calculated one from the Alexandria database"}, "ground_state": {"method": "r²SCAN+rVV10", "program": "dft", "energy_above_hull_meV_per_atom": 62, "band_gap_eV": 1.7, "band_gap_with_spin_orbit_eV": 1.68, "magnetic_order": "none"}, "notes_on_the_results": {"notes": ["The remaining notes are on the crystal's structure and ground state.", "The crystal's relaxation moved far from the starting structure."]}, "run_times": {"this_property": ["HSE06 single point with band energies, 2 runs (9 atoms): 12 s (16 k-points, bands at 1 k-point) and 24 s (36 k-points, bands at 3 k-points) on 16 vCPUs (Intel Xeon).", "HSE06+SOC single point with band energies (9 atoms, 16 k-points, bands at 1 k-point): 70 s on 16 vCPUs (Intel Xeon).", "Together these used 28 vCPU-minutes."]}}